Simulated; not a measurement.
{"compound": "Pr(C13H23)3", "formula": "C39H69Pr", "g_per_mol": 678.9, "ligands_with_charges_guessed_from_their_bond_lengths": {"C13H23": "C=C(C=C([CH2-])C(C)(C)C)C(C)(C)C, bound by 5 C"}, "crystal": "The start is a measured structure (at 100 K, Raeder et al., 2018, doi:10.1039/c8dt03123a; COD 7047467). As it's used here, it's in P-1 and is made of molecules, with 2 C39H69Pr in a primitive cell.", "method": "Plane-wave PAW DFT in VASP 6.6.1, at 520 eV, without spin–orbit coupling. rev-vdW-DF2 relaxed the crystal, with its cell and in its starting symmetry unless a mode at Γ proved clearly unstable, and the free molecule. r²SCAN-D4, r²SCAN+rVV10 and, in all but the dearest crystals, PBE0-D4 are single points on those structures. The compound is taken to stay this crystal and to evaporate whole: melting, other crystal forms, the loss of a ligand and decomposition weren't calculated, so a value doesn't show that it can be sublimed. Each molecule is in a cube that keeps it over 9 Å from its images, with a dipole correction. The crystal's k-mesh is 2×2×1 for its energies, in a primitive cell of 10.3×10.5×19.9 Å, and repeats over at least 10.5 Å for its relaxation. PBE0's exact exchange is cut off at 7 Å in both phases. No larger or smaller molecule was tried in the vapour. Its vibrations weren't calculated, so it has no vapour pressure, and the crystal's stability is untested.", "known_errors": ["In a check against measurements, rev-vdW-DF2 met our marks for enthalpies and temperatures, but missed our mark for changes between like compounds. They're mostly halides, carbonyls, cyclopentadienyls and β-diketonates, with no amide or alkoxide. Some vibrations, single points and gases' shapes were redone after its first scores.", "On 69 measured crystals the enthalpy's mean error was 13% in rev-vdW-DF2, 13% in r²SCAN-D4, 19% in r²SCAN+rVV10 and 11% in PBE0-D4, with biases of +8%, +3%, +17% and +3%. Part of that is the measurements', as two of one compound differ by 13% on average, in the 39 that have several. In rev-vdW-DF2 the change between 92 like pairs was off by 14 kJ/mol (81% of its mean size), with the right sign in 40 of the 53 changes of 10 kJ/mol or more.", "On 29, the kelvins at which a measured pressure is reached were off by 8%, 12%, 8% and 12%, in that order of methods, and the pressures by a mean 1.0, 1.6, 1.0 and 1.7 powers of ten. For the 16 metal-organics, hypothetical packings included, log10 of the calculated pressure over the measured one averaged +1.2, +1.9, +0.1 and +2.4, and 9 M(acac)3's entropies of sublimation were 12 to 20% too high, which r²SCAN+rVV10's high enthalpies offset.", "Hypothetical packings were off by 24% in 25 enthalpies and 15% in 6 temperatures, in rev-vdW-DF2. The worst temperature, ZrBr4's, was off by -44%.", "A second DFT program, our DFT code, repeated 44 early crystals' static energies on the same structures. It differed by a mean 1.5% in r²SCAN+rVV10, but was always lower in rev-vdW-DF2: by 4 to 7% for compounds with carbon, and by up to 18% for halides.", "In small crystals, 680 eV (six tested) or finer grids (five) moved the static energies by 0.6% at most. Another 3 Å on the least vacuum and the mesh's least repeat (eleven) moved them by up to 0.3%, or 2% in SbI3. A larger cell for the vibrations moved six crystals' entropies by up to 1.6%, and their lowest optical modes by up to 7%, but in 39 whose first cell had forces of over 0.04 eV/Å it moved the entropy by up to 6%, and in 17 of those a low mode by 10 to 58%. ", "For a random 30 early molecules of over 35 atoms, a longer search of the gas's shapes, from another seed, gained at most 0.6 kJ/mol (0.3% of the static energy). "], "spin": {"net_unpaired_electrons": "0", "about": "No other spin of the crystal's own molecule was calculated. The 4f shell of Pr is held in the core, and isn't counted."}, "sublimation": [{"change": "Pr(C13H23)3, crystal → Pr(C13H23)3, gas", "static_energy_kJ_per_mol": {"rev-vdW-DF2": 173.3, "r²SCAN-D4": 145.0, "r²SCAN+rVV10": 177.1, "PBE0-D4": 135.5, "range": "41.6 kJ/mol, 26% of their mean size"}, "enthalpy_at_298_K_kJ_per_mol_guessed_as_2RT_less": {"rev-vdW-DF2": 168.3, "r²SCAN-D4": 140.1, "r²SCAN+rVV10": 172.1, "PBE0-D4": 130.6, "range": "41.5 kJ/mol, 27% of their mean size"}}], "parts_of_the_first_static_energy_kJ_per_mol": {"parting_the_rigid_molecules_in_rev-vdW-DF2": 178.1, "their_relaxing_in_the_gas_in_rev-vdW-DF2": -4.8, "the_D4_term_of_r²SCAN-D4": 111.3, "the_D4_term_of_PBE0-D4": 167.3}, "in_rev-vdW-DF2": {"mean_bonds_Å": {"measured": {"Pr–C": 2.846}, "relaxed_crystal": {"Pr–C": 2.86}, "gas": {"Pr–C": 2.859}}, "crystal": {"density_g_per_cm3": 1.221, "short_contacts_between_molecules_Å": {"H···H": 2.21, "C···H": 2.83, "C···C": 3.62}, "space_group": "P-1", "hall_symbol": "-P 1", "cell_Å_and_degrees": [10.329, 10.47, 19.925, 78.1, 87.254, 61.323], "fractional_sites": "Pr 0.7574 0.6072 0.7499; C 0.6469 0.4339 0.5795; C 0.7990 0.1651 0.6353; C 0.5564 0.3205 0.6797; C 0.6499 0.2760 0.9045; C 0.8588 0.2798 0.9591; C 0.9040 0.0672 0.9045; C 0.4141 0.8933 0.5706; C 0.2086 0.0151 0.6472; C 0.4095 0.0828 0.6300; C 0.3373 0.9484 0.9021; C 0.6019 0.8065 0.9490; C 0.5171 0.0322 0.8550; C 0.1526 0.5009 0.6024; C 0.0836 0.7691 0.5700; C 0.9195 0.6806 0.5309; C 0.1823 0.6963 0.8410; C 0.2489 0.4412 0.8279; C 0.0706 0.5535 0.9146; C 0.6952 0.3220 0.6489; C 0.8132 0.2376 0.8982; C 0.3762 0.9521 0.6378; C 0.4999 0.8932 0.8832; C 0.0208 0.6598 0.5910; C 0.1208 0.5873 0.8420; C 0.8888 0.3920 0.6677; C 0.9705 0.3305 0.8272; C 0.4704 0.6875 0.7005; C 0.5667 0.6454 0.8570; C 0.7886 0.8117 0.6461; C 0.8582 0.7754 0.8050; C 0.7599 0.3320 0.7691; C 0.4919 0.8661 0.7597; C 0.0170 0.6272 0.7210; C 0.7863 0.3521 0.6974; C 0.8501 0.3059 0.8280; C 0.4526 0.8264 0.7023; C 0.5233 0.7939 0.8308; C 0.9354 0.7023 0.6560; C 0.9901 0.6675 0.7868; H 0.5841 0.4061 0.5472; H 0.7418 0.4302 0.5507; H 0.5766 0.5489 0.5860; H 0.8387 0.0806 0.6836; H 0.8962 0.1616 0.6087; H 0.7399 0.1335 0.6028; H 0.4802 0.4254 0.6954; H 0.5837 0.2279 0.7243; H 0.4967 0.3048 0.6405; H 0.6099 0.2416 0.8651; H 0.5758 0.3951 0.9022; H 0.6393 0.2146 0.9545; H 0.8226 0.2361 0.0072; H 0.8083 0.4014 0.9528; H 0.9794 0.2324 0.9659; H 0.8734 0.0334 0.8616; H 0.8831 0.0089 0.9531; H 0.0233 0.0309 0.9039; H 0.3676 0.8199 0.5662; H 0.5346 0.8314 0.5663; H 0.3672 0.9874 0.5261; H 0.1449 0.1052 0.6030; H 0.1776 0.0616 0.6940; H 0.1757 0.9283 0.6516; H 0.3533 0.1632 0.5819; H 0.5281 0.0477 0.6276; H 0.3666 0.1440 0.6718; H 0.3179 0.8538 0.9238; H 0.2610 0.0148 0.8564; H 0.3101 0.0192 0.9404; H 0.7191 0.7509 0.9371; H 0.5767 0.7213 0.9792; H 0.5870 0.8839 0.9823; H 0.4984 0.0932 0.8965; H 0.4348 0.1099 0.8128; H 0.6281 0.0048 0.8371; H 0.2042 0.4811 0.5532; H 0.1202 0.4146 0.6211; H 0.2392 0.4848 0.6384; H 0.1592 0.7549 0.6115; H 0.9944 0.8856 0.5596; H 0.1459 0.7480 0.5233; H 0.9864 0.6395 0.4877; H 0.8400 0.7986 0.5115; H 0.8569 0.6196 0.5458; H 0.2786 0.6455 0.8781; H 0.0978 0.8006 0.8546; H 0.2189 0.7242 0.7898; H 0.3322 0.3902 0.8714; H 0.3050 0.4599 0.7815; H 0.2135 0.3597 0.8228; H 0.0126 0.4880 0.9162; H 0.9968 0.6553 0.9332; H 0.1678 0.4893 0.9513; H 0.9807 0.3834 0.6964; H 0.9006 0.4047 0.6125; H 0.0278 0.3422 0.7809; H 0.0337 0.3057 0.8747; H 0.4341 0.6688 0.6548; H 0.4880 0.6027 0.7465; H 0.5511 0.5751 0.8283; H 0.5898 0.5995 0.9119; H 0.7356 0.8611 0.5946; H 0.7293 0.8765 0.6844; H 0.8488 0.7987 0.8563; H 0.7705 0.8612 0.7677; H 0.6658 0.3136 0.7811; H 0.4752 0.9792 0.7493; H 0.1262 0.5351 0.7180"}, "gas": {"Pr(C13H23)3": {"search": "The learned potential OrbMol-v2 relaxed 40 shaken starts, with any groups turned, and no other isomer tried. DFT relaxed the shape that it has in the crystal's start, and the potential's lowest. They ended within 0.3 kJ/mol.", "ligand_atoms_at_bonding_distance": "Pr has 15 C", "dipole_D": 0.04, "structure_Å": "Pr 0.000 0.000 0.000; C 3.658 2.687 -0.693; C 2.570 3.993 -2.534; C 1.890 4.367 -0.171; C -2.556 3.976 -0.575; C -3.885 2.023 -1.379; C -2.727 3.527 -3.015; C 3.566 0.036 2.892; C 2.184 0.731 4.865; C 2.036 -1.596 3.998; C -3.112 0.265 4.383; C -3.977 -0.628 2.207; C -2.410 -1.987 3.594; C 2.744 -2.185 -3.221; C 3.191 -4.025 -1.609; C 4.090 -1.726 -1.171; C -2.105 -4.491 -2.090; C -1.702 -2.576 -3.625; C -3.453 -2.391 -1.857; C 2.325 3.288 -1.179; C -2.610 2.853 -1.628; C 2.193 -0.123 3.575; C -2.742 -0.558 3.126; C 2.885 -2.513 -1.723; C -2.050 -2.947 -2.172; C 1.698 1.010 -2.010; C -1.460 0.732 -2.297; C 1.289 1.563 1.959; C -1.869 1.285 1.672; C 1.750 -2.156 0.481; C -1.408 -2.434 0.194; C -0.115 2.535 -1.196; C -0.231 -0.249 2.785; C 0.346 -2.286 -1.589; C 1.252 2.201 -1.468; C -1.332 1.974 -1.702; C 1.029 0.429 2.707; C -1.555 0.201 2.472; C 1.595 -2.289 -0.887; C -0.989 -2.516 -1.122; H 4.354 3.499 -0.430; H 4.151 2.083 -1.468; H 3.516 2.051 0.193; H 2.944 3.282 -3.286; H 3.312 4.800 -2.413; H 1.637 4.437 -2.917; H 1.611 3.950 0.807; H 1.048 4.970 -0.544; H 2.730 5.061 -0.010; H -1.778 4.721 -0.801; H -2.390 3.598 0.443; H -3.519 4.511 -0.578; H -4.746 2.698 -1.257; H -3.795 1.407 -0.471; H -4.119 1.355 -2.220; H -1.832 4.132 -3.232; H -3.607 4.191 -3.042; H -2.832 2.774 -3.811; H 3.853 1.091 2.774; H 3.580 -0.434 1.898; H 4.342 -0.439 3.512; H 2.355 1.793 4.634; H 2.976 0.389 5.552; H 1.216 0.644 5.383; H 2.925 -1.896 4.573; H 1.948 -2.278 3.141; H 1.166 -1.749 4.655; H -3.421 1.284 4.109; H -2.253 0.339 5.068; H -3.943 -0.220 4.923; H -3.731 -1.078 1.233; H -4.417 0.362 2.022; H -4.758 -1.241 2.685; H -3.323 -2.446 4.005; H -1.660 -1.997 4.398; H -2.053 -2.630 2.778; H 3.718 -2.340 -3.711; H 2.442 -1.144 -3.402; H 2.025 -2.848 -3.726; H 2.350 -4.623 -1.993; H 3.365 -4.313 -0.561; H 4.091 -4.275 -2.195; H 4.954 -1.858 -1.842; H 4.400 -2.081 -0.178; H 3.871 -0.651 -1.094; H -1.118 -4.929 -2.309; H -2.828 -4.884 -2.824; H -2.411 -4.821 -1.086; H -2.531 -2.890 -4.279; H -0.801 -3.096 -3.983; H -1.558 -1.496 -3.766; H -3.440 -1.295 -1.759; H -3.869 -2.809 -0.929; H -4.146 -2.659 -2.669; H 1.051 0.314 -2.540; H 2.759 0.851 -2.188; H -0.618 0.167 -2.692; H -2.428 0.394 -2.659; H 2.278 2.012 1.970; H 0.509 2.218 1.574; H -1.159 2.071 1.422; H -2.908 1.556 1.498; H 2.742 -2.178 0.925; H 0.943 -2.311 1.194; H -2.444 -2.635 0.454; H -0.726 -2.458 1.042; H -0.245 3.476 -0.671; H -0.200 -1.181 3.340; H 0.445 -2.295 -2.669"}}}, "run_times": ["r²SCAN single point on a molecule, to choose its spin, in VASP (109 atoms): 103 s on 32 vCPUs (AMD EPYC).", "rev-vdW-DF2 relaxation of a crystal and its cell in VASP (218 atoms): 2,487 s on 32 vCPUs (AMD EPYC).", "single points on a crystal, up to r²SCAN+rVV10, in VASP (218 atoms): 1,043 s on 32 vCPUs (AMD EPYC).", "single points on a crystal, up to PBE0, in VASP (218 atoms): 5,259 s on 32 vCPUs (AMD EPYC).", "rev-vdW-DF2 single point on a molecule in its crystal's shape, in VASP (109 atoms): 179 s on 32 vCPUs (AMD EPYC).", "a search of a molecule's shapes, with the learned potential OrbMol-v2 (109 atoms): 1,088 s on 8 vCPUs (AMD EPYC).", "rev-vdW-DF2 relaxation of a molecule in VASP, 2 runs (109 atoms): 1,132 to 2,155 s each on 32 vCPUs (AMD EPYC).", "single points on a molecule, up to r²SCAN+rVV10, in VASP (109 atoms): 786 s on 32 vCPUs (Intel Xeon).", "single points on a molecule, up to PBE0, in VASP (109 atoms): 593 s on 32 vCPUs (AMD EPYC)."]}